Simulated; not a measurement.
{"material": "amorphous SiO₂/largely crystalline HfO₂ with an oxide layer of Ti, at 10.9×10¹⁴ cations/cm²", "family": "thinner and thicker dipole layers between amorphous silica and largely crystalline hafnia", "design": {"dopant": "Ti", "codopant": null, "share": 50, "cations": 12}, "added_cations_1e14_per_cm2": {"Ti": 10.88}, "method": "Learned potentials made this structure. NEP89 quenched the two films, and PET-MAD relaxed them, and then, with every mass set to 25 u, melted the middle of the stack at 5000 K, held it at 3200 K for 4.5 ps, cooled it to 1400 K in 9 ps and then to 100 K, and relaxed it. r²SCAN at 500 eV (PAW, Γ point, dipole correction) then relaxed it for up to 12 steps, towards 0.12 eV/Å. Atoms tagged 0 stayed where the potentials put them, and those tagged 2 moved as one body. The undoped stacks' and crystalline oxides' values were calculated beforehand in the DFT code, with the same PAW files. A threshold shift is the vacuum step of a blank, which is the same stack with a layer of HfO₂, less this stack's. The blank's layer has as many cations as this one. What HSE06 adds to the blank is taken from a blank with eight. No cell was tested for whether bonds still join the silica to the hafnia.", "check_against_measurements": "At this dose the method failed its check. With La, Al and Y, mean shifts from the blank were 0.37 V off, where predicting no shift gives 0.29, though the three came out in the measured order. From the stack with no layer, which wasn't the check's zero, they were 0.20 V off. The measured values were interpolated or scaled from other doses, and the other elements and quantities are unchecked at this one. Measured with Ti alone, in other stacks: about +0.25 V for 1 nm of its oxide (Maeng et al., Applied Physics Letters 96, 082905, 2010).", "limits": "There is no silicon channel, gate metal or fixed charge, and the layer was put at the interface by hand. The potentials have no explicit long-range electrostatics. PET-MAD's energies favour large dipoles more than r²SCAN's do, so it probably exaggerates differences between layers. The slab's free faces can set its gap. The melt's height is fixed by an assumed volume for each oxide, which the added thickness mostly repeats.", "note": "This is one small glass. Its step scatters from glass to glass by 0.6 to 1.2 V, depending on the layer, so only the mean of many is a prediction. A state's shares are as the DFT code divides it among the atoms, and another division would give other shares.", "zero_of_the_shifts": "The blank only adds HfO₂ to HfO₂, which should shift nothing, yet its vacuum step lies 0.41 ± 0.05 V from that of the stack with no layer, for an unknown cause. So the zero of these shifts is unsure by about that much, and those from the blank were mostly more negative than the measured ones. This layer's mean shift is negative from the blank and positive from the stack with no layer, so the calculation doesn't show which way it moves a threshold.", "threshold_shift_of_all_cells_V": {"mean": -0.198, "standard_error": 0.073, "cells": 126, "mean_from_the_stack_with_no_layer": 0.211}, "r2SCAN": {"vacuum_step_hafnia_less_silica_eV": -1.883, "slab_gap_eV": 3.155, "highest_filled_state_shares": {"Si": 0.01, "O": 0.95, "Hf": 0.02, "Ti": 0.02}, "lowest_empty_state_shares": {"Si": 0.0, "O": 0.21, "Hf": 0.03, "Ti": 0.76}, "threshold_shift_V": 1.178, "largest_force_left_eV_per_angstrom": 0.084, "dopants": {"Ti": {"effective_coordination_number": 4.46, "oxygen_bond_angstrom": 1.884, "share_of_its_oxygens_on_Si": 0.25, "share_of_its_oxygens_on_Hf": 0.52}}, "Si_O_Si_bridges": 42, "oxygens_on_one_Si": 12, "O_O_bonds": 0}, "structure_from_the_learned_potentials": {"cell_angstrom": [10.5, 10.5, 30.0], "elements": "Si Si O O Si O Si O O O O O Si O O O Si O O O O Si O O Si O O O O O Si O O O O O O Si O O Si O O O Si O O O O O O Si O Si O O O Si O Si Si O Si Si Si Si Si O Si O Si O O O O Hf O Hf O O Hf O O Hf Hf Hf O Hf Hf O Hf O O O O O O O O Hf Hf O O O Hf Hf O Hf O O O O O Hf O O Hf Hf O O O Hf O O O O O Hf O O O Hf Hf O O O O Hf Hf Hf O O O O O O Ti Ti Ti O O O O O Ti O O O O Ti Ti O O Ti O O Ti Ti O O O O Ti O O O Ti O Ti O", "tags": "111011001010100101001111001110011000111011100111001000000111101000000110222122221111121121111222212122212212221121122211112111211122212211212121111111111111111111111111111111111111", "positions_angstrom": [[0.02, 8.661, 13.737], [0.542, 5.949, 10.364], [9.913, 7.121, 10.034], [8.092, 8.083, 7.798], [0.246, 3.036, 9.095], [9.334, 8.085, 12.745], [3.524, 4.917, 7.824], [3.116, 3.634, 6.879], [3.605, 8.826, 10.566], [4.098, 6.416, 5.332], [4.346, 2.946, 11.5], [0.769, 2.7, 5.903], [2.528, 6.608, 13.862], [2.774, 8.664, 6.302], [2.64, 6.227, 7.465], [7.669, 1.917, 9.687], [5.498, 5.743, 5.964], [0.507, 4.621, 9.394], [1.29, 6.825, 5.376], [4.812, 10.078, 5.896], [5.524, 0.025, 10.549], [4.865, 3.479, 10.054], [2.075, 6.512, 10.452], [2.99, 0.904, 10.627], [6.309, 0.128, 6.09], [5.06, 5.32, 7.471], [5.474, 6.651, 10.117], [3.711, 6.948, 12.745], [3.694, 4.424, 9.375], [6.863, 2.955, 7.533], [2.055, 2.389, 6.859], [5.104, 2.164, 9.12], [1.316, 9.033, 19.022], [10.346, 6.828, 7.717], [1.585, 2.335, 8.417], [8.13, 5.674, 8.811], [2.484, 1.6, 13.15], [8.618, 1.872, 10.975], [9.92, 7.029, 17.339], [6.619, 6.899, 5.908], [1.088, 4.245, 12.56], [10.106, 2.146, 10.325], [7.7, 6.246, 11.444], [3.594, 10.123, 8.331], [2.75, 7.057, 6.071], [0.42, 10.244, 13.556], [6.281, 4.255, 10.227], [8.434, 2.924, 12.198], [6.418, 1.572, 5.331], [9.166, 7.465, 5.476], [5.49, 0.005, 17.587], [3.431, 10.082, 6.725], [10.021, 4.987, 5.966], [7.791, 7.989, 6.191], [2.642, 0.963, 6.361], [6.151, 4.342, 5.357], [6.517, 0.387, 7.675], [7.819, 7.549, 12.444], [7.039, 7.286, 13.855], [3.971, 10.289, 9.952], [2.932, 2.135, 11.696], [9.66, 3.036, 7.886], [6.882, 5.759, 10.095], [9.029, 7.041, 8.638], [10.364, 6.546, 6.106], [6.956, 3.012, 5.9], [6.589, 1.735, 8.561], [8.534, 3.008, 5.504], [9.867, 3.431, 6.311], [0.132, 5.32, 11.82], [6.624, 10.251, 11.764], [7.341, 9.453, 5.638], [5.954, 7.237, 24.663], [8.346, 8.986, 22.656], [3.146, 0.236, 24.61], [5.428, 3.52, 19.232], [5.625, 1.987, 22.852], [9.763, 0.233, 23.141], [5.953, 0.237, 24.663], [3.097, 8.987, 22.654], [0.303, 7.276, 19.23], [3.96, 2.024, 18.846], [1.81, 3.907, 20.374], [2.765, 2.024, 20.485], [8.886, 8.98, 16.745], [7.098, 8.986, 24.24], [1.755, 7.206, 20.773], [8.062, 1.989, 20.59], [4.512, 7.236, 23.136], [10.028, 5.292, 19.118], [0.139, 0.277, 19.232], [4.593, 5.528, 19.138], [4.81, 7.359, 17.442], [5.625, 5.486, 22.851], [3.096, 1.988, 22.654], [0.704, 0.233, 24.666], [3.096, 5.49, 22.654], [6.453, 1.776, 19.279], [8.394, 3.737, 24.615], [8.38, 5.292, 20.444], [1.85, 5.484, 24.241], [5.954, 3.738, 24.665], [0.374, 8.985, 22.853], [1.677, 1.709, 15.706], [7.099, 5.486, 24.241], [1.849, 1.984, 24.241], [6.961, 3.834, 20.55], [7.098, 1.985, 24.242], [0.704, 3.734, 24.669], [3.145, 3.736, 24.609], [7.479, 2.548, 16.919], [4.308, 7.307, 20.963], [8.346, 1.987, 22.657], [3.869, 5.512, 16.959], [2.877, 10.428, 17.088], [3.146, 7.237, 24.612], [9.762, 7.234, 23.141], [4.513, 3.737, 23.137], [9.271, 8.945, 18.934], [9.403, 3.637, 21.086], [6.972, 0.118, 20.895], [2.996, 5.576, 20.502], [0.374, 5.484, 22.854], [6.961, 6.948, 20.442], [6.529, 8.948, 19.202], [9.507, 7.218, 20.906], [0.373, 1.985, 22.856], [2.71, 9.063, 20.58], [4.237, 3.671, 20.953], [4.246, 0.306, 20.955], [0.706, 7.234, 24.666], [1.851, 8.983, 24.24], [9.762, 3.734, 23.142], [7.62, 5.211, 18.353], [8.395, 7.237, 24.616], [8.395, 0.235, 24.614], [5.207, 3.886, 17.238], [8.05, 8.86, 20.559], [4.513, 0.238, 23.138], [1.095, 3.956, 18.424], [5.624, 8.987, 22.85], [9.49, 0.194, 20.953], [8.346, 5.488, 22.656], [9.911, 0.255, 17.2], [8.107, 0.445, 11.588], [5.534, 5.579, 15.552], [4.278, 9.303, 17.206], [8.671, 3.215, 13.998], [6.143, 7.327, 15.43], [9.186, 1.845, 18.947], [7.472, 7.464, 16.581], [6.059, 0.172, 13.248], [6.831, 2.967, 14.392], [2.09, 5.075, 13.504], [5.423, 7.388, 19.417], [5.105, 9.03, 15.402], [4.59, 1.512, 15.655], [3.004, 6.52, 15.414], [0.224, 3.256, 13.523], [8.969, 5.439, 17.242], [5.594, 0.14, 19.557], [4.118, 9.018, 19.147], [1.348, 1.937, 18.817], [3.78, 7.098, 10.915], [10.031, 3.723, 17.122], [2.637, 3.79, 17.116], [0.922, 1.447, 14.145], [9.147, 2.013, 16.993], [7.521, 10.229, 15.77], [1.835, 3.328, 11.434], [1.674, 0.314, 20.758], [1.332, 7.689, 13.613], [5.947, 0.214, 15.084], [9.362, 1.881, 14.981], [2.043, 5.899, 18.558], [9.948, 8.555, 15.229], [6.614, 3.907, 15.887], [8.301, 4.723, 15.494], [3.224, 1.734, 16.798], [6.943, 8.677, 11.681]]}, "structure_after_r2SCAN": {"cell_angstrom": [10.5, 10.5, 30.0], "elements": "Si Si O O Si O Si O O O O O Si O O O Si O O O O Si O O Si O O O O O Si O O O O O O Si O O Si O O O Si O O O O O O Si O Si O O O Si O Si Si O Si Si Si Si Si O Si O Si O O O O Hf O Hf O O Hf O O Hf Hf Hf O Hf Hf O Hf O O O O O O O O Hf Hf O O O Hf Hf O Hf O O O O O Hf O O Hf Hf O O O Hf O O O O O Hf O O O Hf Hf O O O O Hf Hf Hf O O O O O O Ti Ti Ti O O O O O Ti O O O O Ti Ti O O Ti O O Ti Ti O O O O Ti O O O Ti O Ti O", "tags": "111011001010100101001111001110011000111011100111001000000111101000000110222122221111121121111222212122212212221121122211112111211122212211212121111111111111111111111111111111111111", "positions_angstrom": [[0.188, 8.355, 13.53], [0.541, 5.891, 10.358], [9.922, 7.075, 10.032], [8.092, 8.083, 7.798], [0.25, 2.999, 9.082], [9.461, 7.837, 12.586], [3.524, 4.917, 7.824], [3.116, 3.634, 6.879], [3.67, 8.706, 10.524], [4.098, 6.416, 5.332], [4.339, 2.906, 11.481], [0.769, 2.7, 5.903], [2.672, 6.33, 13.678], [2.774, 8.664, 6.302], [2.64, 6.227, 7.465], [7.703, 1.836, 9.638], [5.498, 5.743, 5.964], [0.488, 4.583, 9.376], [1.29, 6.825, 5.376], [4.812, 10.078, 5.896], [5.611, -0.116, 10.457], [4.856, 3.441, 10.038], [2.073, 6.445, 10.418], [3.075, 0.784, 10.608], [6.309, 0.128, 6.09], [5.06, 5.32, 7.471], [5.524, 6.574, 10.037], [3.88, 6.667, 12.605], [3.7, 4.425, 9.38], [6.863, 2.955, 7.533], [2.055, 2.389, 6.859], [5.096, 2.122, 9.116], [1.418, 8.433, 18.679], [10.346, 6.828, 7.717], [1.585, 2.335, 8.417], [8.13, 5.674, 8.811], [2.532, 1.479, 13.077], [8.672, 1.746, 10.88], [10.044, 6.432, 16.988], [6.619, 6.899, 5.908], [1.102, 4.052, 12.463], [10.153, 2.006, 10.25], [7.759, 6.027, 11.374], [3.594, 10.123, 8.331], [2.75, 7.057, 6.071], [0.558, 9.93, 13.33], [6.291, 4.167, 10.175], [8.474, 2.87, 12.022], [6.418, 1.572, 5.331], [9.166, 7.465, 5.476], [5.526, -0.575, 17.256], [3.431, 10.082, 6.725], [10.021, 4.987, 5.966], [7.791, 7.989, 6.191], [2.642, 0.963, 6.361], [6.151, 4.342, 5.357], [6.517, 0.387, 7.675], [7.942, 7.353, 12.289], [7.14, 7.068, 13.675], [4.035, 10.173, 9.922], [2.966, 2.028, 11.631], [9.66, 3.036, 7.886], [6.906, 5.659, 10.029], [9.029, 7.041, 8.638], [10.364, 6.546, 6.106], [6.956, 3.012, 5.9], [6.589, 1.735, 8.561], [8.534, 3.008, 5.504], [9.867, 3.431, 6.311], [0.167, 5.194, 11.8], [6.73, 10.046, 11.626], [7.341, 9.453, 5.638], [6.057, 6.602, 24.29], [8.449, 8.351, 22.283], [3.249, -0.399, 24.237], [5.523, 2.919, 18.867], [5.728, 1.352, 22.479], [9.866, -0.402, 22.768], [6.056, -0.398, 24.29], [3.2, 8.353, 22.28], [0.423, 6.676, 18.873], [4.026, 1.471, 18.473], [1.916, 3.321, 20.01], [2.852, 1.439, 20.126], [8.974, 8.437, 16.452], [7.2, 8.351, 23.867], [1.852, 6.602, 20.435], [8.143, 1.38, 20.227], [4.615, 6.602, 22.763], [10.13, 4.7, 18.774], [0.243, -0.308, 18.87], [4.678, 4.934, 18.781], [4.959, 6.802, 17.133], [5.728, 4.851, 22.478], [3.199, 1.353, 22.281], [0.807, -0.402, 24.293], [3.199, 4.855, 22.281], [6.523, 1.164, 18.938], [8.497, 3.103, 24.242], [8.485, 4.677, 20.082], [1.952, 4.849, 23.868], [6.056, 3.103, 24.292], [0.477, 8.35, 22.48], [1.635, 1.216, 15.559], [7.202, 4.851, 23.868], [1.952, 1.349, 23.868], [7.061, 3.226, 20.173], [7.201, 1.351, 23.868], [0.807, 3.1, 24.296], [3.248, 3.102, 24.236], [7.569, 2.05, 16.603], [4.414, 6.692, 20.61], [8.449, 1.353, 22.284], [3.942, 4.982, 16.645], [2.902, 9.86, 16.815], [3.249, 6.602, 24.239], [9.864, 6.599, 22.768], [4.616, 3.103, 22.764], [9.382, 8.356, 18.576], [9.503, 3.017, 20.714], [7.07, -0.5, 20.548], [3.092, 4.984, 20.147], [0.477, 4.85, 22.481], [7.068, 6.333, 20.076], [6.639, 8.345, 18.847], [9.607, 6.609, 20.542], [0.476, 1.35, 22.483], [2.796, 8.464, 20.228], [4.346, 3.049, 20.59], [4.34, -0.297, 20.586], [0.808, 6.599, 24.293], [1.953, 8.348, 23.867], [9.865, 3.099, 22.769], [7.708, 4.624, 18.0], [8.498, 6.602, 24.243], [8.498, -0.4, 24.241], [5.266, 3.34, 16.893], [8.165, 8.256, 20.195], [4.616, -0.397, 22.765], [1.176, 3.376, 18.069], [5.727, 8.352, 22.477], [9.591, -0.44, 20.588], [8.449, 4.854, 22.283], [10.01, -0.294, 16.876], [8.173, 0.334, 11.521], [5.602, 5.085, 15.222], [4.289, 8.725, 16.876], [8.757, 2.871, 13.808], [6.212, 6.852, 15.202], [9.28, 1.259, 18.611], [7.563, 6.92, 16.339], [6.129, -0.192, 13.123], [6.894, 2.514, 14.138], [2.2, 4.803, 13.366], [5.536, 6.788, 19.067], [5.151, 8.523, 15.124], [4.612, 0.989, 15.409], [3.125, 6.237, 15.239], [0.259, 3.041, 13.429], [9.08, 4.873, 16.909], [5.695, -0.488, 19.215], [4.22, 8.408, 18.816], [1.445, 1.365, 18.46], [3.826, 6.956, 10.798], [10.114, 3.156, 16.766], [2.722, 3.275, 16.783], [0.942, 1.13, 13.962], [9.224, 1.445, 16.652], [7.62, 9.717, 15.572], [1.81, 3.146, 11.305], [1.773, -0.276, 20.393], [1.511, 7.421, 13.367], [6.015, -0.282, 14.938], [9.442, 1.413, 14.664], [2.132, 5.34, 18.216], [10.174, 8.132, 15.026], [6.673, 3.442, 15.605], [8.385, 4.283, 15.164], [3.254, 1.181, 16.544], [7.146, 8.501, 11.469]]}, "run_times": ["melt and quench of 2 cells with the learned potential PET-MAD, 64 runs (180 atoms): 2,387 to 5,662 s each on 4 vCPUs (AMD EPYC, Intel Xeon).", "r²SCAN relaxation, 128 runs (180 atoms): 97 to 650 s each on 16 vCPUs (AMD EPYC, Intel Xeon).", "HSE06 single point, 4 runs (180 atoms): 464 to 600 s each on 16 vCPUs (AMD EPYC)."]}